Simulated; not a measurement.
{"formula": "CaZrO3", "space_group": "R-3c", "property": "elastic stiffness", "method": {"name": "r²SCAN, from the stresses under small strains with the atoms relaxed, at 0 K", "program": "dft", "known_error": "In our tests of r²SCAN on semiconductors and insulators without moments, the bulk modulus was typically 6% from the measured one (167 crystals), and the shear modulus 4%, mostly too high (57)."}, "notes": ["The remaining notes are on the crystal's structure and ground state.", "The gap in r²SCAN is typically 20 to 30% too narrow, by our tests."], "caution": "Some of these results are doubtful; see the notes after them.", "structure": {"cell": {"a": 5.706, "c": 13.996}, "sites": [["Ca", "6a", 0, 0, 0.25], ["Zr", "6b", 0, 0, 0], ["O", "18e", 0.4031, 0, 0.25]], "relaxed_in": "r²SCAN", "starting_structure": "a calculated one from the Open Quantum Materials Database"}, "values": {"bulk_modulus_GPa": null, "shear_modulus_GPa": null, "young_modulus_GPa": null, "poisson_ratio": null, "elastically_stable": null, "elastic_constants_GPa": null, "density_g_per_cm3": 4.53}, "measured": ["Measured on CaZrO3 (perovskite type, Pnma): density 4.621 g/cm³ (X-ray cell volume)."], "ground_state": {"method": "r²SCAN", "program": "dft", "energy_above_hull_meV_per_atom": 35, "magnetic_order": "none"}, "notes_on_the_results": {"notes": ["A strain of about 1% moves atoms by up to 0.42 Å, and that cell ends about 7 meV per atom below the relaxed crystal. So the crystal is unstable, or only a small barrier keeps it from a lower structure, and there are no reliable elastic constants. Atoms of the site O move furthest, one of them roughly along [21−1], under the strain ε₁ = −0.2%, ε₂ = −0.8%, ε₆ = −0.9% (x along a and y in the plane of a and b).", "A linear fit to the stresses all the same gives, in GPa, C₁₁ = 233, C₁₂ = 84.7, C₁₃ = 137, C₃₃ = 254, C₄₄ = 28.6, C₁₄ = −42.9 (atoms relaxed under strains of about 1%, x along a and y in the plane of a and b). Hill's mean of those gives a bulk modulus of 157 GPa and a shear modulus of 28.4 GPa. These numbers may be far off, and don't count as results.", "That fit includes the lower structure's stress, so its numbers aren't this crystal's.", "The remaining notes are on the crystal's structure and ground state.", "The crystal lies 35 meV per atom above another structure of this formula, a measured one (COD 1532747) in space group Pnma."]}, "run_times": {"this_property": ["r²SCAN relaxation in a fixed cell for the elastic constants, 4 runs (10 atoms, 5×5×5 k-mesh): from 6 s (5 steps) to 9 s (8 steps) on 16 vCPUs (AMD EPYC), summing to 29 s."]}}